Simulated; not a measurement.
{"formula": "Y2Se3", "space_group": "Fddd", "property": "point defect", "of": {"defect": "interstitial Se"}, "method": {"name": "r²SCAN+rVV10 supercell at one k-point, searched from several starting structures in PBEsol, corrected for its size, and set against HSE06's band edges", "program": "VASP 6.6.1, with our DFT code for the band edges and the permittivity, and pydefect 0.10.1 for the correction"}, "notes": ["Charges from 0 to −2 were calculated, in a supercell of 60 atoms whose images lie 11.5 Å apart. There, at one mean-value k-point, away from Γ, VASP relaxed eleven defect structures with PBEsol, and then, with r²SCAN+rVV10, the best at each charge that the defect held. A relaxation stops, often at its first step in the second functional, once it is predicted to gain under 4 meV more in the first or 8 meV in the second, and that gain is counted. One that runs out of steps may have up to 50 meV left. The size correction (after Kumagai and Oba) uses a static permittivity of 14.3 to 15.1 by axis.", "Only its likeliest places were calculated, so a lower one may have been missed. Only the nearest neighbours are listed, so longer bonds may be left out.", "The remaining notes are on the crystal's structure and ground state.", "The gap in r²SCAN+rVV10 is typically 20 to 30% too narrow, by our tests."], "caution": "Some of these results are doubtful; see the notes after them.", "values": {"host_band_gap_eV": 2.07, "stable_charges": [0], "further_charges_may_be_stable": true, "transition_levels": [], "formation_energy_with_fermi_level_at_valence_band_top_eV": {"0": 1.1}, "formation_energy_with_fermi_level_in_mid_gap_eV": 1.1, "growth_for_these_energies": {"favours_the_defect": "most", "chemical_potentials_from_elements_at_0_K_eV": {"Se": -0.23}, "in_equilibrium_with": ["solid Y₈Se₁₅ (structure by analogy)"]}, "opposite_growth": {"chemical_potentials_from_elements_at_0_K_eV": {"Se": -2.32}, "in_equilibrium_with": ["solid Y₃Se₄ (structure by analogy)"], "adds_to_formation_energy_eV": 2.09}}, "structure": {"origin_choice": 2, "cell": {"a": 8.176, "b": 11.46, "c": 24.404}, "sites": [["Y", "16g", 0.125, 0.125, 0.0409], ["Y", "16g", 0.125, 0.125, 0.3779], ["Se", "16e", 0.368, 0.125, 0.125], ["Se", "32h", 0.1178, 0.3729, 0.2063]], "relaxed_in": "r²SCAN+rVV10", "starting_structure": "a calculated one from the Materials Project"}, "ground_state": {"method": "r²SCAN+rVV10", "program": "our DFT code", "energy_above_hull_meV_per_atom": 0, "magnetic_order": "none"}, "notes_on_the_results": {"notes": ["Aligned by the mean electrostatic potential, HSE06's valence-band top lies 0.26 eV below r²SCAN+rVV10's, and its conduction-band bottom 0.16 eV above r²SCAN+rVV10's, whose gap is 1.65 eV with the supercell's settings. Unless it is said below, a deep level stays put while those edges move, so its depth changes by that edge's shift.", "The defect is neutral at every Fermi level, with no level in the gap.", "At a charge of 0, it has 1 Se at 2.41 Å and 1 Y at 2.81 Å, and one Se atom has moved 1.3 Å away from it.", "From its element at 0 K, whatever else that would form, it costs 0.23 eV less.", "No run was made at a positive charge, since the search stops where PBEsol shows no level of the defect's own for more holes, so such a state isn't ruled out.", "With the Fermi level at the valence-band top, the formation energy is 7.91 eV at a charge of −2. By these runs that charge is never stable, and in a larger cell the defect may not keep it."], "on_the_method": {"known_error": "This sort of defect wasn't checked systematically, but donors' levels deeper than 0.1 eV were 0.4 eV from measured ones on average, and anion vacancies' 0.6 eV; formation energies were 0.5 eV off for Schottky and Frenkel pairs, nearly all in halides, and a like calculation of neutral oxygen vacancies was 0.8 eV off."}}, "run_times": {"this_property": ["Our DFT code, r²SCAN single point (20 atoms, 25 k-points): 19 s on 4 vCPUs (AMD EPYC).", "Our DFT code, r²SCAN single point (20 atoms, 96 k-points): 13 s on 16 vCPUs (AMD EPYC).", "Our DFT code, r²SCAN single point with band energies (20 atoms, 25 k-points, bands at 33 k-points): 14 s on 16 vCPUs (AMD EPYC).", "Our DFT code, r²SCAN single point with band energies (20 atoms, 25 k-points, bands at 8 k-points): 22 s on 4 vCPUs (AMD EPYC).", "Our DFT code, HSE06 single point with band energies (20 atoms, 25 k-points, bands at 1 k-point): 2.8 min on 32 vCPUs (AMD EPYC).", "Our DFT code, r²SCAN single point with band energies (20 atoms, 32 k-points, bands at 4 k-points): 20 s on 4 vCPUs (AMD EPYC).", "Our DFT code, r²SCAN DFPT Γ-point phonons, permittivity and Born charges with their ground state (20 atoms, 32 k-points, further k-points of its own for the field's response): 2.4 min on 16 vCPUs (AMD EPYC).", "pydefect, finite-size charge corrections, 6 runs: 2 to 3 s each on 4 vCPUs (AMD EPYC), summing to 16 s.", "Its runs, timed or not, include those on the perfect crystal, and any on an element, but not those behind its hull of competing phases."]}}